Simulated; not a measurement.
{"film": "amorphous In–Ga–Zn oxide (In:Ga:Zn = 1:3:2)", "defect": "one added H", "series": "Added H atoms in amorphous In–Ga–Zn oxide (In:Ga:Zn = 1:3:2), from site to site", "method": "Plane-wave PAW DFT in our DFT code, at the one k-point (¼, ¼, ¼) and at the film's own fixed lattice. r²SCAN found the structures, with the middle of a smooth cutoff at 330 eV in the searches and then at 540 eV. HSE06, DD-PBE0 and HISS are single points at those structures, at 510 eV. DD-PBE0 has 1/ε∞ = 0.294 of exact exchange, by the film's calculated ε∞, and HISS is a double range-separated hybrid. An even number of electrons was relaxed without spin, and then tested for a lower magnetic state in r²SCAN, but in the hybrids only at saddles with a narrow gap. \"HSE06, relaxed\" is no single point, but has each structure converged again in HSE06. At each charge DFT relaxed starting structures about the site, and for a full shell that stayed there a learned potential proposed more. The lowest form at the site was taken, which needn't be the lowest in the cell. Where hops were searched, it then settled, step by step, into any lower minimum that it reaches with its electrons kept, either over less than 0.2 eV or, if that minimum is no hop away, by a way no higher than its lowest hop. Values are for the settled form unless they say otherwise. H was searched throughout one sphere, of radius 3.5 Å about an O, so its forms lie at different places. At +1 it's a hydroxyl. At −1 it was searched as H⁻ on metal, and separately as a hydroxyl beside two electrons that metals trap within 4.2 Å of the H, and a level takes the lower of those in each method unless it says otherwise. That second search mostly began by drawing two metals together as the O between them made way. It had no learned potential, hops or settling, so how fast its form arises is unknown, and charge 0 wasn't started from it. A formation energy has the Fermi level at the conduction edge, counts O from ½O₂ and H from ½H₂ at rest, and has Kumagai and Oba's correction for a charge's images. A level (q/q′) is the Fermi level at which those charges tie. Levels are counted from the same method's conduction edge in the perfect cell, with its atoms at rest, so a negative one is in the gap and a positive one in the band. That edge is at Γ, from a 2×2×2 mesh. Electrons that spread over more than a quarter of the atoms are the band's, and give no value. Atoms' shares and charges, lengths and harmonic wavenumbers are r²SCAN's. A free energy adds the ideal gas and three modes for each atom that comes or goes, and no other change in the film's vibrations or edges. To see whether the glass itself had relaxed, each full shell's form was undone, with any missing O put back in the best of up to 25 holes. A form one hop away wasn't, and may include such a gain. It's the end of one of the lowest few hops, and others may end lower. In, Ga and Zn count as bonded to O within 2.65, 2.35 and 2.5 Å, and to H within 2.45, 2.2 and 2.25. A bond to O is broken or made if it passes that by 0.15 Å on both sides. Coordinates are in Å from the O, the vacant site, the H or the middle of two H.", "film's_making": "The film is modelled by 8 cubic, periodic and stoichiometric cells of 168 atoms, with no surface and no hydrogen of their own. A learned potential cooled each from a melt, at 10 K/ps from 1,900 to 700 K, at no pressure. r²SCAN relaxed the cells to zero pressure, though a cube keeps a shear stress of about 1 GPa, and aged them: it put a vacancy (neutral, and +2) or a proton at each O, or a hydride beside each metal atom, relaxed, undid that and relaxed again, and kept any form that was over 0.04 eV lower with no O–O or metal–metal bond. A wider search can still find lower ones. A sputtered or ALD film isn't made so, and its structure may differ.", "known_errors": "At 34 sites r²SCAN's search was repeated with twice the effort and another seed. Of their 60 forms, 49 kept their energy within 0.05 eV. Seven came out lower, by up to 0.4 eV (about 30% of r²SCAN's gap), and four higher, by up to 0.75. Forms in five compositions were relaxed again in cells eight times as large, in r²SCAN at the lower cutoff and with no new search. Some bare vacancies then gave their electrons to the band, and fell by 0.4 to 1.5 eV (30% of r²SCAN's gap or more), so the small cell can hold forms that a film wouldn't. They were all three neutral ones whose filled level lay within 0.3 eV of the conduction edge, three of 13 from there to 0.7, and seven of nine at +1 within 0.6, but none of 13 deeper forms. With electrons kept at the defect, 39 levels moved by 0.05 eV (root mean square; 4% of that gap), and 81 formation energies by 0.06, but 20 others, in which more than five atoms move over 0.5 Å, by 0.18 (15%). At the same structures, 16 r²SCAN levels differed in VASP by 0.04 eV, and 40 formation energies by 0.07 (root mean squares; 3 and 5% of the gap). From each method's conduction edge, 29 levels lay on average 0.57 eV higher in r²SCAN than in the RPA with G₀W₀'s edge, and 0.40 higher in HSE06 (19 and 14% of G₀W₀'s gap). DD-PBE0's and HISS's differed from the RPA's by 2 and 5% of it (root mean squares), though their gaps are 17% wider. Those tests were made before the hydroxyl was searched at −1. With about twice the starts its energy stayed within 0.05 eV at 17 of 24 sites, fell at six, by up to 0.3 eV (about 25% of r²SCAN's gap), and rose at one, by 0.4. A site then also starts from the whole cell's other minima, which lowered about one in eight, by a median of 0.3 eV and up to 1.2. Others may be missed by as much. In cells eight times as large, 20 forms with two electrons trapped beside one H were relaxed again too. Five of the nine whose filled level lay over r²SCAN's conduction edge or within 0.3 eV of it gave them to the band, but none of 11 deeper ones. With their electrons kept, their levels moved by 0.05 eV (root mean square; 3% of r²SCAN's gap). With the hydroxyl, 13 r²SCAN levels differed in VASP by 0.02 eV (2% of the gap), and 11 lay on average 0.57 eV over the RPA's, HSE06's 0.36 over, DD-PBE0's 0.04 under and HISS's 0.06 over (19, 12, 1 and 2% of G₀W₀'s gap). The correction for images puts its whole charge at the H, which by a model of two point charges lowers its level by about 0.02 eV.", "lab_check": "We found no measured thermodynamic level or formation energy of this defect in an amorphous film, so those and their trends with composition are unchecked. r²SCAN and HSE06 make H a shallow donor in crystalline ZnO, In₂O₃ and β-Ga₂O₃, as H or muonium is observed to be, while DD-PBE0 and HISS put its (+1/−1) level 0.3 eV under β-Ga₂O₃'s conduction edge. In dense amorphous InGaZnO₄ each method makes the lowest H⁺ stabler than the lowest H⁻ up to the conduction edge, in all eight cells, and in HSE06 no neutral atom was stable at any of 58 sites, as measured carriers and muons imply. A hydroxyl beside two trapped electrons, which was searched after that check, is stabler than the cell's lowest H⁺ at the edge in one of them in DD-PBE0 and HISS, and in none in r²SCAN or HSE06. With no bar set, H⁻'s filled level there (at the 50 or so sites where it stood out from the valence band) was on average 27% shallower in HSE06 than a measured state that grows with H but may be OH's, and 3 to 6% deeper in HISS and DD-PBE0. Five of hydrogen's harmonic wavenumbers in crystalline ZnO and In₂O₃ were 5.3% from measured ones in r²SCAN (root mean square, with the stretches' anharmonicity taken out), which just misses our bar of 5%. HSE06's gap of amorphous InGaZnO₄ is 21% under measured ones, and DD-PBE0's and HISS's are 8 to 9% over.", "cell": {"atoms": "In12 Ga36 Zn24 O96", "side_Å": 12.84, "film's_density_g/cm³": 5.48}, "site": "cell 8, site 108, an O that was chosen at random, apart from its cell's others", "cell's_gap_eV": {"r²SCAN": 1.59, "HSE06": 2.72, "DD-PBE0": 3.86, "HISS": 3.68, "HSE06, relaxed": 2.79}, "calculated_static_permittivity_in_the_correction": 11.3, "charges": [{"charge": "+1", "starting_structures": "58, of which 10 went to another place or bonding", "hydrogen_is": "a hydroxyl", "hydrogen": [{"nearest_O_Å": 0.971, "next_O_Å": 2.04, "between_those_O_Å": 2.9, "nearest_O's_metals": "Ga at 1.91 Å (5 O), Zn at 2.07 Å (5 O)", "Bader_charge_e": 0.57}], "from_the_chosen_site_Å": 2.94, "film's_change": {"furthest_move": "Ga by 0.72 Å", "move_over_0.5_Å": "1 Ga, 1 Zn and 1 O", "bonds_broken": "1 Ga–O and 1 Zn–O", "bonds_made": "1 Ga–O and 1 Zn–O"}, "atoms_within_3.5_Å_xyz": "H 0.00 0.00 0.00; O 0.22 -0.87 0.36; O -0.38 1.96 0.42; Ga 0.80 -1.88 -1.15; Ga -1.41 1.03 1.64; Zn 1.47 -0.38 1.94; O 1.93 -0.45 -1.79; O -0.39 1.44 -2.34; O -2.71 0.15 0.62; O -0.12 0.38 2.78; O 2.68 0.77 0.75; Zn 1.61 2.37 0.40; O -0.76 -1.79 -2.22; Ga -1.07 2.68 -1.14; Ga 1.44 1.25 -2.49; Zn -1.22 -0.09 -3.15", "H's_wavenumbers_cm⁻¹": [3613, 1063, 698], "formation_energy_eV": {"r²SCAN": -0.9, "HSE06": -0.7, "DD-PBE0": -0.25, "HISS": -0.4, "HSE06, relaxed": -0.67}, "of_which_the_images'_correction_in_r²SCAN_eV": 0.11, "to_add_for_a_free_energy_eV": {"for its H, against 0.05 bar of H₂": {"100 °C": 0.45}}}, {"charge": "0", "searched_without": "any start from the hydroxyl beside trapped electrons, which with one electron may be a form too, and the lowest", "starting_structures": "2, of which 2 gave electrons to the conduction band", "no_form": "r²SCAN found none here, and the hybrids weren't tried."}, {"charge": "−1", "searched_as": "H⁻ on metal", "starting_structures": "45, of which 11 went to another place or bonding and 7 gave electrons to the conduction band", "hydrogen_is": "H on metal", "hydrogen": [{"nearest_O_Å": 2.339, "its_metals": "Zn at 1.56 Å (3 O), Ga at 1.92 Å (4 O)", "Bader_charge_e": -0.42}], "from_the_chosen_site_Å": 3.5, "film's_change": {"furthest_move": "O by 0.50 Å"}, "atoms_within_3.5_Å_xyz": "H 0.00 0.00 0.00; Zn 1.34 0.80 0.11; Ga 0.04 -1.35 -1.37; O -0.21 -2.32 0.16; O -1.92 1.50 0.46; O 1.45 0.04 2.20; O 1.37 -0.44 -2.22; O -1.66 -0.64 -1.95; Ga -2.59 0.13 -0.55; Zn 0.53 -1.82 1.88; O 0.90 2.64 -0.73; O -3.10 -0.85 0.97; O 3.23 0.94 -0.39", "H's_wavenumbers_cm⁻¹": [1777, 897, 698], "highest_filled_Kohn–Sham_level_with_over_8%_on_H,_where_near_or_over_the_valence_edge_eV": {"r²SCAN": -1.09, "HSE06": -2.06, "DD-PBE0": -3.15, "HISS": -2.87, "HSE06, relaxed": -2.08}, "formation_energy_eV": {"r²SCAN": 0.99, "HSE06": 0.82, "DD-PBE0": 0.34, "HISS": 0.42, "HSE06, relaxed": 0.79}, "of_which_the_images'_correction_in_r²SCAN_eV": 0.14, "to_add_for_a_free_energy_eV": {"for its H, against 0.05 bar of H₂": {"100 °C": 0.32, "250 °C": 0.45}}}, {"charge": "−1", "searched_as": "a hydroxyl beside two trapped electrons", "starting_structures": "88, of which 12 went to another place or bonding, 35 gave electrons to the conduction band and 3 trapped their charge elsewhere in the film", "hydrogen_is": "a hydroxyl", "hydrogen": [{"nearest_O_Å": 0.974, "next_O_Å": 2.16, "between_those_O_Å": 3.1, "nearest_O's_metals": "Zn at 1.96 Å (5 O), Zn at 2.03 Å (4 O), In at 2.56 Å (4 O)", "Bader_charge_e": 0.57}], "trapped_electrons": {"of_the_highest_filled_level": "In with 4 O has 25% (and gains 0.75 e), Zn with 3 O has 17% (and gains 0.34 e)", "closest_of_those_metals": "In–Zn at 2.57 Å, against 3.22 in the perfect film"}, "from_the_chosen_site_Å": 2.8, "film's_change": {"furthest_move": "Zn by 1.86 Å", "move_over_0.5_Å": "6 Zn and 7 O", "bonds_broken": "1 In–O, 3 Ga–O and 6 Zn–O", "bonds_made": "4 Ga–O and 7 Zn–O"}, "atoms_within_3.5_Å_xyz": "H 0.00 0.00 0.00; O 0.39 0.79 -0.42; O -0.35 -1.68 1.31; Zn 0.98 1.80 1.16; Zn -0.60 0.70 -2.19; Zn 1.57 -1.60 0.87; O -2.20 0.60 -1.13; O -0.96 1.40 1.91; Ga -1.95 1.73 0.35; O 1.53 0.10 2.15; In 2.21 -0.69 -1.45; Zn -0.30 -0.36 2.78; O 0.61 -0.58 -2.97", "H's_wavenumbers_cm⁻¹": [3560, 1043, 849], "trapped_electrons'_Kohn–Sham_level_eV": {"r²SCAN": -0.38, "HSE06": -0.97, "DD-PBE0": -1.93, "HISS": -1.43, "HSE06, relaxed": -1.1}, "formation_energy_eV": {"r²SCAN": 1.26, "HSE06": 1.12, "DD-PBE0": 0.72, "HISS": 1.08, "HSE06, relaxed": 1.07}, "of_which_the_images'_correction_in_r²SCAN_eV": 0.1, "relaxed_at_+1,_in_r²SCAN_at_the_lower_cutoff": {"over_the_form_given_at_+1_eV": 2.08, "film's_furthest_atom_from_its_first_place_Å": 1.69}}], "level_(+1/−1)_from_the_conduction_edge_eV": {"r²SCAN": 0.95, "HSE06": 0.76, "DD-PBE0": 0.3, "HISS": 0.41, "HSE06, relaxed": 0.73}, "that_level_with_each_form_at_−1_eV": {"searched as H⁻ on metal": {"r²SCAN": 0.95, "HSE06": 0.76, "DD-PBE0": 0.3, "HISS": 0.41, "HSE06, relaxed": 0.73}, "searched as a hydroxyl beside two trapped electrons": {"r²SCAN": 1.08, "HSE06": 0.91, "DD-PBE0": 0.48, "HISS": 0.74, "HSE06, relaxed": 0.87}}, "stable_charge_at_the_conduction_edge,_before_any_hop": {"r²SCAN": "+1", "HSE06": "+1", "DD-PBE0": "+1", "HISS": "+1", "HSE06, relaxed": "+1"}, "those_methods_agree_on_it": true, "notes": ["At charge +1, the film doesn't go back once the defect is undone, but in r²SCAN stays 0.21 eV over where it began.", "In the second form at −1, a start whose charge was trapped further off, and so doesn't count as this defect's, lay 0.6 eV lower in the search.", "In the second form at −1, the film doesn't go back once the defect is undone, but in r²SCAN stays 1.47 eV over where it began."], "note_on_the_runs": "A run of rough relaxations has up to four, with the time of all and the steps of the longest.", "run_times": ["rough r²SCAN relaxations of a search, in our DFT code, 32 runs (168 to 169 atoms): 55 to 532 s each on 8 vCPUs (AMD EPYC, Intel Xeon).", "relaxations with a learned potential, and not DFT, 2 runs (169 atoms): 6 s each on one shared H100.", "r²SCAN relaxation and single point, in our DFT code, 6 runs (168 to 169 atoms): 171 to 562 s each on 8 vCPUs (AMD EPYC, Intel Xeon).", "single points in HSE06, DD-PBE0, HISS, with the search for lower states, in our DFT code, 3 runs (168 to 169 atoms): 42 to 50 s each on one H200.", "HSE06 relaxation and single point, in our DFT code, 3 runs (168 to 169 atoms): 23 to 35 s each on one H200.", "r²SCAN force constants by finite differences, in our DFT code, 3 runs (169 atoms): 284 to 685 s each on 8 vCPUs (AMD EPYC, Intel Xeon).", "the molecule H₂ in each method, in our DFT code (2 atoms): 68 s on one H200.", "rough r²SCAN relaxations of a search, in our DFT code, 25 runs (168 to 169 atoms): 107 to 2,811 s each on 4 vCPUs (AMD EPYC, Intel Xeon).", "single points in HSE06, DD-PBE0, HISS, with the search for lower states, in our DFT code (169 atoms): 48 s on one H100.", "HSE06 relaxation and single point, in our DFT code (169 atoms): 23 s on one H100.", "single points in r²SCAN, HSE06, DD-PBE0, HISS, with the search for lower states, in our DFT code (168 atoms): 141 s on one H200.", "single points in HSE06, with the search for lower states, in our DFT code (168 atoms): 35 s on one H200."]}